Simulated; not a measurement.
{"formula": "CuInSb2S5", "space_group": "Cmc2_1", "property": "relaxed structure and formation energy", "method": {"name": "r²SCAN", "program": "dft", "known_error": "On compounds other than oxides and halides in our tests, it missed measured formation enthalpies by 0.06 eV per atom and volumes by 1.6% on average. Its competing phases and elements may have used any of our builds. Put on one zero, their energies agreed within 0.13 meV per atom in nine of ten, but about one magnetic run in fifty ended in another state."}, "notes": ["A learned potential took the relaxation's first steps, and DFT finished it. No distortion of lower symmetry was looked for, except any that an order of spins or orbitals brings, so the crystal may be unstable against one.", "The values with spin–orbit coupling rest on a further run, with no atom moved. All the others leave it out.", "The hull is built from a list of measured and predicted phases of these elements, in the same method. Most of those were relaxed by a learned potential and then loosely by DFT, which in a few left the potential's cell as it was.", "In our tests the cohesive energies of 22 transition metals missed by 0.4 eV per atom on average, and a compound carries its elements' errors in proportion.", "A label such as Sb1 counts that element's sites, in the structure's order.", "Our list of phases has no other structure of this formula, so none was compared.", "r²SCAN puts Cu's and Ag's filled d levels too high, so such a compound's gap is typically 0.6 to 1.1 eV too narrow, and can close."], "values": {"formation_energy_eV_per_atom": -0.379, "energy_above_hull_meV_per_atom": 74, "cohesive_energy_eV_per_atom": 3.29, "band_gap_eV": 0.73, "gap_is_direct": true, "least_direct_gap_eV": 0.73, "density_g_per_cm3": 4.82, "volume_Å3_per_atom": 22.3, "magnetic_order": "none", "formation_energy_with_spin_orbit_eV_per_atom": -0.373, "band_gap_with_spin_orbit_eV": 0.71, "least_direct_gap_with_spin_orbit_eV": 0.71, "dimensions_of_bonding": 3, "is_polar": true, "nearest_neighbours_Å": {"Cu–S": 2.28, "In–S": 2.5, "Sb–S": 2.56}, "neighbours": {"Cu": "4 S (1 at 2.28, 2 at 2.31 and 1 at 2.32 Å) [CuS₄ tetrahedron, angles 96 to 113°]", "In": "5 S (2 at 2.50, 1 at 2.57 and 2 at 2.73 Å) [InS₅ square pyramid; 1 more S at 3.37 Å]", "Sb1": "5 S (1 at 2.56, 2 at 2.69 and 2 at 2.76 Å)", "Sb2": "5 S (1 at 2.57, 2 at 2.61 and 2 at 2.94 Å)", "S1": "1 Cu at 2.28 Å and 4 Sb (2 at 2.69 and 2 at 2.94 Å)", "S2": "1 In at 2.57 Å and 2 Sb at 2.61 Å", "S3": "1 Cu at 2.32 Å and 2 In at 2.50 Å", "S4": "2 In at 2.73 Å and 2 Sb at 2.76 Å", "S5": "2 Cu at 2.31 Å (109° apart) and 2 Sb at 2.56 and 2.57 Å"}, "shortest_distances_of_other_pairs_Å": {"Cu–In": 3.45, "In–Sb": 3.58, "Sb–Sb": 3.63, "Cu–Cu": 3.75, "In–In": 3.75}, "lowest_mixture_of_other_formulas": [{"formula": "Sb2S3", "space_group": "Pnma", "share_of_atoms": 0.556, "formation_energy_eV_per_atom": -0.304, "structure_is_from": "the Materials Project"}, {"formula": "CuInS2", "space_group": "I-42d", "share_of_atoms": 0.444, "formation_energy_eV_per_atom": -0.64, "structure_is_from": "the Materials Project"}], "energy_above_that_mixture_meV_per_atom": 74}, "structure": {"cell": {"a": 3.748, "b": 17.716, "c": 12.089}, "sites": [["Cu", "4a", 0, 0.0635, 0], ["In", "4a", 0, 0.2774, 0.4442], ["Sb", "4a", 0, 0.3991, 0.2075], ["Sb", "4a", 0, 0.406, 0.8001], ["S", "4a", 0, 0.0042, 0.1671], ["S", "4a", 0, 0.1325, 0.4392], ["S", "4a", 0, 0.1854, 0.0698], ["S", "4a", 0, 0.2032, 0.7824], ["S", "4a", 0, 0.4647, 0.3965]], "relaxed_in": "r²SCAN", "before_relaxation": {"source": "a calculated one from the Alexandria database", "space_group": "Cmc2_1", "cell": {"a": 3.774, "b": 17.878, "c": 12.219}, "sites": [["Cu", "4a", 0, 0.0632, 0], ["In", "4a", 0, 0.2766, 0.4426], ["Sb", "4a", 0, 0.3996, 0.2099], ["Sb", "4a", 0, 0.4065, 0.7991], ["S", "4a", 0, 0.0051, 0.168], ["S", "4a", 0, 0.1321, 0.4385], ["S", "4a", 0, 0.1848, 0.0674], ["S", "4a", 0, 0.2028, 0.78], ["S", "4a", 0, 0.4653, 0.3976]]}}, "notes_on_the_results": {"notes": ["Through its 4 S, Cu shares corners with 2 Cu (Cu–S–Cu 109°), 2 In and 8 Sb. Through its 5 S, In shares edges with 2 In and 1 Sb, and corners with 2 Cu and 4 Sb. Through its 5 S, Sb1 shares a face with 1 Sb, edges with 1 In and 2 Sb, and corners with 4 Cu, 2 In and 2 Sb (Sb–S–Sb 136°). Through its 5 S, Sb2 shares a face with 1 Sb, edges with 2 Sb, and corners with 4 Cu, 2 In and 2 Sb (Sb–S–Sb 136°).", "The formation energy is relative to fcc Cu, tetragonal In, rhombohedral Sb and orthorhombic S₈.", "No moments survive from a start with parallel spins.", "The band gap is direct, at Γ."]}, "run_times": {"relaxation_and_ground_state": ["The learned potential PET-MAD, first guess at the structure, which DFT may not use (18 atoms): 13 s on 4 vCPUs (Intel Xeon).", "r²SCAN single point, 3 runs (18 atoms): from 19 s (40 k-points) to 40 s (120 k-points) on 4 vCPUs (AMD EPYC), summing to 90 s.", "r²SCAN single point (18 atoms, 160 k-points): 12 s on 16 vCPUs (AMD EPYC).", "r²SCAN relaxation (18 atoms, 81 k-points, 8 steps): 24 s on 16 vCPUs (AMD EPYC).", "r²SCAN single point with band energies, 2 runs (18 atoms, 81 k-points): 11 s (bands at 15 k-points) and 23 s (bands at 86 k-points) on 16 vCPUs (AMD EPYC).", "r²SCAN+SOC single point with band energies (18 atoms, 40 k-points, bands at 12 k-points): 27 s on 16 vCPUs (AMD EPYC).", "Together these used 33 vCPU-minutes."]}}